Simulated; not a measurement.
{"formula": "SrSnVO5", "space_group": "C2/c", "property": "relaxed structure and formation energy", "method": {"name": "r²SCAN+U (U = 1 eV on V)", "program": "dft", "known_error": "On oxides and halides with a U in our tests, it missed measured formation enthalpies by 0.03 eV per atom and volumes by 1% on average. Its competing phases and elements may have used any of our builds. Put on one zero, their energies agreed within 0.13 meV per atom in nine of ten, but about one magnetic run in fifty ended in another state."}, "notes": ["A learned potential took the relaxation's first steps, and DFT finished it. No distortion of lower symmetry was looked for, except any that an order of spins or orbitals brings, so the crystal may be unstable against one.", "The values with spin–orbit coupling rest on a further run, with no atom moved and the spins started along c. All the others leave it out.", "The hull is built from a list of measured and predicted phases of these elements, in the same method. Most of those were relaxed by a learned potential and then loosely by DFT, which in a few left the potential's cell as it was.", "The energies of the metals with a U, and of O₂, F₂ and Cl₂, each have a shift that is fitted to measured formation enthalpies.", "A label such as O1 counts that element's sites, in the structure's order.", "Our list of phases has no other structure of this formula, so none was compared.", "In our tests on six oxides and oxyhalides of Ti or V with one d electron, the gap in r²SCAN with a U was 0.1 to 0.7 eV too narrow in three, but about 0.8 too wide in the three whose measured gaps are only 0.1 to 0.2 eV.", "r²SCAN+U can choose the wrong magnetic order, or give one to a crystal that really has none.", "A U can give moments to a compound with one d electron that really has none, as it does the metal SrVO₃, and VO₂, whose ions really pair."], "caution": "Some of these results are doubtful; see the notes after them.", "values": {"formation_energy_eV_per_atom": -2.54, "energy_above_hull_meV_per_atom": 54, "band_gap_eV": 1.16, "gap_is_direct": false, "least_direct_gap_eV": 1.22, "density_g_per_cm3": 5.08, "volume_Å3_per_atom": 13.78, "magnetic_order": "antiferromagnetic", "kind_of_order_is_decided_in_this_method": true, "net_moment_μB_per_formula_unit": 0.0, "formation_energy_with_spin_orbit_eV_per_atom": -2.537, "band_gap_with_spin_orbit_eV": 1.15, "dimensions_of_bonding": 3, "is_polar": false, "nearest_neighbours_Å": {"V–O": 1.78, "Sn–O": 1.98, "Sr–O": 2.42}, "neighbours": {"Sr": "9 O (7 at 2.42 to 2.77 and 2 at 3.24 Å) [2 more O at 3.87 Å]", "Sn": "6 O (2 at 1.98, 2 at 2.10 and 2 at 2.13 Å) [SnO₆ octahedron, angles 85 to 95°]", "V": "4 O (2 at 1.78 and 2 at 1.80 Å) [VO₄ tetrahedron, angles 102 to 119°]", "O1": "2 Sn at 1.98 Å (137° apart) and 1 Sr at 2.42 Å", "O2": "1 V at 1.80 Å, 1 Sn at 2.10 Å (V–O–Sn 130°) and 2 Sr at 2.55 and 2.77 Å", "O3": "1 V at 1.78 Å, 1 Sn at 2.13 Å (V–O–Sn 137°) and 2 Sr at 2.59 and 3.24 Å"}, "shortest_distances_of_other_pairs_Å": {"Sr–V": 3.31, "Sn–V": 3.54, "Sr–Sn": 3.59, "Sn–Sn": 3.67}, "lowest_mixture_of_other_formulas": [{"formula": "Sr3V2O8", "space_group": "R-3m", "share_of_atoms": 0.542, "formation_energy_eV_per_atom": -3.057, "structure_is_from": "the Materials Project"}, {"formula": "SnO2", "space_group": "P4_2/mnm", "share_of_atoms": 0.344, "formation_energy_eV_per_atom": -1.968, "structure_is_from": "the Materials Project"}, {"formula": "V2O3", "space_group": "C2/c", "share_of_atoms": 0.104, "formation_energy_eV_per_atom": -2.517, "structure_is_from": "the Materials Project"}, {"formula": "Sn", "share_of_atoms": 0.01}], "energy_above_that_mixture_meV_per_atom": 54}, "structure": {"cell": {"a": 6.817, "b": 9.485, "c": 7.347, "beta": 111.8}, "sites": [["Sr", "4e", 0, 0.332, 0.25], ["Sn", "4a", 0, 0, 0], ["V", "4e", 0, 0.6808, 0.25], ["O", "4e", 0, 0.0769, 0.25], ["O", "8f", 0.1003, 0.2029, 0.6107], ["O", "8f", 0.1787, 0.4372, 0.9215]], "relaxed_in": "r²SCAN+U (U = 1 eV on V)", "before_relaxation": {"source": "a calculated one from the Alexandria database", "space_group": "C2/c", "cell": {"a": 6.943, "b": 9.606, "c": 7.46, "beta": 112.08}, "sites": [["Sr", "4e", 0, 0.3315, 0.25], ["Sn", "4a", 0, 0, 0], ["V", "4e", 0, 0.6806, 0.25], ["O", "4e", 0, 0.078, 0.25], ["O", "8f", 0.1013, 0.2029, 0.6104], ["O", "8f", 0.1795, 0.4386, 0.921]]}}, "notes_on_the_results": {"notes": ["In a separate calculation of its elastic constants at 0 K, a strain lowered the structure's energy, so it came out mechanically unstable. These values are for it undistorted.", "Through its 9 O, Sr shares edges with 4 Sr, 4 Sn and 3 V, and corners with 2 Sn and 2 V. Through its 6 O, Sn shares edges with 4 Sr, and corners with 2 Sr, 2 Sn (Sn–O–Sn 137°) and 4 V. Through its 4 O, V shares edges with 3 Sr, and corners with 2 Sr and 4 Sn.", "The formation energy is relative to fcc Sr (ferromagnetic in r²SCAN, unlike the real metal; the moments lower that metal by about 8 meV per Sr atom), grey Sn, V's fitted energy and O₂'s fitted energy.", "Occupations of the d shells' natural orbitals, out of 1 for each spin, with U = 1 eV on V: V, majority 0.97, 0.32, 0.28, 0.27, 0.26 and minority 0.28, 0.26, 0.25, 0.22, 0.14.", "The electrons with a U may settle in several states, and this is the lowest that a search found in this cell.", "The band gap is indirect, from a point near k = (0.41, 0.01, −0.31) to the zone-boundary point k = (0, 0, 0.5). The least direct gap lies at the zone-boundary point k = (0, 0, 0.5). Here k is in the reciprocal axes of the conventional cell."]}, "run_times": {"relaxation_and_ground_state": ["The learned potential PET-OMat, first guess at the structure, which DFT may not use (16 atoms): 13 s on 4 vCPUs (AMD EPYC).", "r²SCAN+U single point, 8 runs (16 atoms): from 10 s (63 k-points, light settings) to 27 s (63 k-points, spin-polarised, light settings) on 4 vCPUs (AMD EPYC), summing to 2.3 min.", "r²SCAN+U single point, 11 runs (spin-polarised): from 14 s (32 atoms, 32 k-points, light settings) to 33 s (16 atoms, 175 k-points) on 16 vCPUs (AMD EPYC), summing to 3.4 min.", "r²SCAN+U search for the lowest filling of the orbitals, 2 runs (16 atoms, 18 k-points, spin-polarised, light settings): 18 to 68 s each on 4 vCPUs (AMD EPYC).", "r²SCAN+U relaxation (16 atoms, 100 k-points, spin-polarised, 6 steps): 32 s on 16 vCPUs (AMD EPYC).", "r²SCAN+U single point with band energies, 2 runs (16 atoms, 175 k-points, spin-polarised): 29 s (bands at 32 k-points) and 42 s (bands at 120 k-points) on 16 vCPUs (AMD EPYC).", "r²SCAN+U single point with band energies (16 atoms, 30 k-points, bands at 12 k-points, spin-polarised): 26 s on 4 vCPUs (AMD EPYC).", "r²SCAN+U+SOC single point with band energies (16 atoms, 30 k-points, bands at 12 k-points): 73 s on 16 vCPUs (AMD EPYC).", "Together these used 2.0 vCPU-hours."]}}